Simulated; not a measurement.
{"formula": "ScTaB4", "space_group": "P6/mmm", "property": "orbital make-up of the electronic states", "method": {"name": "r²SCAN, with Löwdin's projections of the states", "program": "our DFT code", "known_error": "In our tests on 61 crystals, our DFT code and VASP agreed within 0.05 eV on a centre and 1 point on a share nine times in ten, but another choice of orbitals often changes a share by 10 to 60% of itself, and typically moves a centre by 0.1 eV, or by 0.3 for an early metal's d and 0.7 for a metal's p."}, "notes": ["Our DFT code projects the states on free atoms' orbitals, made orthogonal by Löwdin's method, and our own script averages over energy, so counts and shares are approximate.", "A shell's centre is the mean energy of the middle 80% of its filled states, over all its element's atoms, and its marks are the means around their 10% and 90% points. Its count includes its share of the bonds, so a formally empty shell has one too.", "Energies are from the Fermi level, and states are counted down to −17 eV. A shell may have gaps between its marks, so its centre is a mean and needn't be a level. Weight in a distant band can pull a mark far out, and the centre too.", "Densities of states are of both spins, and are converged to about 5%, except beside narrow peaks and in dips. Those at the Fermi level are averaged over about 0.1 eV, so beside a steep edge they take in its tail.", "The rest of the states lies in shells that aren't named, such as most elements' outer s, or in no orbital, as between the atoms. Most metals' empty p shells aren't projected on, so their neighbours' counts and shares take in part of that weight.", "The d shell of Sc is wide enough to take in part of the neighbours' states, so its weight in the filled states and at the Fermi level can be too high.", "These states are calculated without spin–orbit coupling, which would split Ta 5d."], "caution": "The crystal's structure or ground state is in some doubt; see the notes after the results.", "values": {"filled_shells": {"Sc 3d": {"electrons_per_atom": 2.0, "centre_eV": -3.2, "lower_mark_eV": -8.8, "upper_mark_eV": -1.0}, "Ta 5d": {"electrons_per_atom": 3.8, "centre_eV": -4.65, "lower_mark_eV": -10.0, "upper_mark_eV": -1.4}, "B 2p": {"electrons_per_atom": 2.5, "centre_eV": -5.42, "lower_mark_eV": -10.2, "upper_mark_eV": -2.7}}, "states_at_the_fermi_level_per_eV_per_atom": 0.13, "mean_states_per_eV_per_atom_in_ranges_from_the_fermi_level": {"−1.5 to 0 eV": 0.14, "−0.3 to 0 eV": 0.091, "0 to 0.3 eV": 0.17, "0 to 1.5 eV": 0.23}, "shares_at_the_fermi_level_percent": {"Ta 5d": 44, "Sc 3d": 28, "B 2p": 26, "the rest": 3}, "states_at_the_fermi_level_per_eV_per_atom_of_its_element": {"Sc 3d": 0.22, "Ta 5d": 0.35, "B 2p": 0.052}}, "structure": {"cell": {"a": 3.083, "c": 6.876}, "sites": [["Sc", "1a", 0, 0, 0], ["Ta", "1b", 0, 0, 0.5], ["B", "4h", "1/3", "2/3", 0.2559]], "relaxed_in": "r²SCAN", "starting_structure": "a calculated one from the Open Quantum Materials Database"}, "ground_state": {"method": "r²SCAN", "program": "our DFT code", "energy_above_hull_meV_per_atom": 11, "magnetic_order": "none"}, "notes_on_the_results": {"notes": ["Within 1.5 eV of the Fermi level the density of states, per eV and atom and averaged over about 0.1 eV, is highest (0.39) at +1.45 eV. Within 1.5 eV of the Fermi level it is lowest (0.054) at −0.40 eV.", "The remaining notes are on the crystal's structure and ground state.", "The crystal lies 11 meV per atom above another structure of this formula, one from Alexandria in space group Immm."]}, "run_times": {"this_property": ["Our DFT code, r²SCAN single point with density of states (6 atoms, 845 k-points, 5,760-point k-mesh for the density of states): 12 s on 4 vCPUs (AMD EPYC)."]}}